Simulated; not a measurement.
{"formula": "CsTiW2O8", "space_group": "C2/m", "property": "effective masses", "method": {"name": "r²SCAN+U without spin–orbit coupling or phonons, as the bare bands' conductivity masses, averaged over each edge's carriers at 300 K", "program": "The DFT code and BoltzTraP2 26.3.1"}, "notes": ["A carrier's mass is the harmonic mean over directions.", "The distance to the next band is the least at one k-point, among the states within 0.1 eV of the edge.", "The masses are averaged over magnetic domains.", "The moments are held in their order, which a real crystal may have lost at 300 K. Another order, even of nearly the same energy, can halve or double a heavy mass.", "Values are capped at 50 mₑ. A heavier mass is only rough, and the interpolation's noise can make it far too light.", "These masses can depend strongly on the U, and with the same U two codes differed by a quarter in one of our tests. Real carriers in such a crystal may hop as small polarons, which are left out.", "The remaining notes are on the crystal's structure and ground state.", "r²SCAN+U can choose the wrong magnetic order, or give one to a crystal that really has none.", "A U can give moments to a compound with one d electron that really has none, as it does the metal SrVO₃, and VO₂, whose ions really pair.", "With a U, an order of the d orbitals can distort a crystal far more than it really does."], "caution": "Some of these results are doubtful; see the notes after them.", "structure": {"cell": {"a": 9.996, "b": 5.802, "c": 8.091, "beta": 90.58}, "sites": [["Cs", "2a", 0, 0, 0], ["Ti", "2c", 0, 0, 0.5], ["W", "4i", 0.3307, 0, 0.7171], ["O", "4i", 0.1573, 0, 0.6532], ["O", "4i", 0.3373, 0, 0.9321], ["O", "8j", 0.0865, 0.2472, 0.3544]], "relaxed_in": "r²SCAN+U (U = 1.4 eV on Ti and 3 eV on W)", "starting_structure": "a calculated one from the Open Quantum Materials Database"}, "values": {"electron_mass_mₑ": 1.7, "electron_masses_by_direction_mₑ": {"along a": 0.87, "along b": 1.9, "along c": 8.8}, "electron_density_of_states_mass_mₑ": 2.0, "effective_density_of_conduction_states_at_300_K_per_cm3": 6.8e+19, "distance_to_the_next_conduction_band_of_its_spin_eV": 0.26, "hole_mass_mₑ": 24, "hole_masses_by_direction_mₑ": {"along b": 15, "at 2° from a": 22, "at 2° from the normal to the ab plane": "over 50"}, "hole_density_of_states_mass_mₑ": 12, "effective_density_of_valence_states_at_300_K_per_cm3": 1.1e+21, "distance_to_the_next_valence_band_of_its_spin_eV": 2.84}, "ground_state": {"method": "r²SCAN+U", "program": "dft", "energy_above_hull_meV_per_atom": 70, "magnetic_order": "antiferromagnetic"}, "notes_on_the_results": {"notes": ["Holes: 15.2 mₑ along b, 21.9 at 2° from a and 63 at 2° from the normal to the ab plane, with a harmonic mean of 23.6. Their density-of-states mass, with all bands and valleys, is 12.2 mₑ. At the edge's own wavevector, the next band of its spin lies 3.08 eV lower. Among the states within 0.1 eV of the edge, that vertical distance falls to about 2.84 eV.", "The magnetic cell is twice as large as the crystal's primitive cell. That folds the bands, so the next band can be the same one, brought from another wavevector.", "The remaining notes are on the crystal's structure and ground state.", "The crystal's relaxation began in space group P-3m1 with 12 atoms in the primitive cell, and didn't keep that symmetry.", "The lowest calculated mixture of competing phases rests on the fitted energy of W, with which that metal's compounds are usually off by 0.1 eV for each of its atoms, and seldom by over 0.3. Alloys and other metal-rich compounds of W are left out in r²SCAN+U, and one of them might lower the mixture.", "The pattern of the opposed spins is in doubt, since the order that was lowest in rougher runs seems to lack a change of structure by which the ground state gained."], "on_the_method": {"known_error": "We have no test on magnets or on bands as narrow as its holes', whose masses depend strongly on the functional and the U, and whose real carriers often hop as small polarons."}}, "run_times": {"this_property": ["r²SCAN+U single point with band energies, 5 runs (24 atoms, 96 k-points, spin-polarised): from 74 s (bands at 58 k-points) to 2.9 min (bands at 320 k-points) on 16 vCPUs (Intel Xeon), summing to 11 min.", "BoltzTraP2, band interpolation and Boltzmann transport (24 atoms, 8 bands, 583 irreducible k-points): 5 s on 4 vCPUs (Intel Xeon).", "Together these used 3.0 vCPU-hours."]}}